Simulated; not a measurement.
{"formula": "Ca2MgRh4Sb3", "space_group": "P-4m2", "property": "plasma frequency and Fermi velocity", "method": {"name": "r²SCAN", "program": "The DFT code and BoltzTraP2 26.3.1", "known_error": "In our tests on 28 metals, its plasma frequencies missed the measured ones by 13% in the median and were mostly too high, most of all in the magnets Fe and FeSn, at 1.7 and 2.6 times the measured."}, "notes": ["BoltzTraP2 interpolated the bands from 1632 irreducible k-points. The sums over the Fermi surface are at 300 K, without spin–orbit coupling. The plasma frequency is Drude's, unscreened. All electrons are taken to have one mean free path λ, which isn't calculated. Correlations that make electrons heavier are left out."], "values": {"plasma_frequency_eV": 3.47, "rms_fermi_velocity_1e5_m_per_s": 4.12, "resistivity_times_mean_free_path_1e-16_ohm_m2": 18.7, "lowest_plasma_frequency_eV": 3.2, "highest_plasma_frequency_eV": 3.6, "resistivity_times_mean_free_path_along_best_axis_1e-16_ohm_m2": 16.5, "resistivity_times_mean_free_path_along_worst_axis_1e-16_ohm_m2": 25.7}, "structure": {"cell": {"a": 4.299, "c": 11.124}, "sites": [["Ca", "2g", 0, 0.5, 0.2495], ["Mg", "1a", 0, 0, 0], ["Rh", "1c", 0.5, 0.5, 0.5], ["Rh", "1d", 0, 0, 0.5], ["Rh", "2g", 0, 0.5, 0.8631], ["Sb", "1b", 0.5, 0.5, 0], ["Sb", "2g", 0, 0.5, 0.6336]], "relaxed_in": "r²SCAN", "starting_structure": "a calculated one from the Alexandria database"}, "ground_state": {"method": "r²SCAN", "program": "dft", "energy_above_hull_meV_per_atom": 50, "magnetic_order": "none"}, "notes_on_the_results": {"notes": ["The plasma frequency is 3.60 eV in the ab plane and 3.20 along c, with a root mean square of 3.47. On their own k-mesh, these sums have 0.56 states per eV and atom at the Fermi level.", "The resistivity times λ is 16.5 × 10⁻¹⁶ Ω m² in the ab plane and 25.7 along c, with a harmonic mean of 18.7."]}, "run_times": {"this_property": ["r²SCAN single point with band energies (10 atoms, 256 k-points, bands at 50 k-points): 29 s on 4 vCPUs (AMD EPYC).", "r²SCAN single point with band energies, 9 runs (10 atoms, 256 k-points): from 17 s (bands at 105 k-points) to 43 s (bands at 320 k-points) on 16 vCPUs (AMD EPYC), summing to 4.7 min.", "BoltzTraP2, band interpolation and Boltzmann transport, 5 runs (10 atoms): from 3 s (8 bands, 105 irreducible k-points) to 25 s (8 bands, 1,632 irreducible k-points) on 4 vCPUs (AMD EPYC), summing to 44 s.", "Together these used 81 vCPU-minutes."]}}